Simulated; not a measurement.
{"formula": "CsRb2V3F12", "space_group": "P-1", "property": "orbital make-up of the electronic states", "method": {"name": "r²SCAN+U (U = 1 eV on V), with Löwdin's projections of the states", "program": "our DFT code", "known_error": "In our tests on eleven compounds of Cr to Ni, VASP's U, which acts on other orbitals than our DFT code's, gave the d states 1 to 9 points more of the valence edge, in one made the lowest empty state another band's, and moved the d states' centre up by up to 0.4 eV and the anion's p down by up to 0.6 in the five where those were compared, while another choice of orbitals often changes a share by 10 to 60% of itself."}, "notes": ["Our DFT code projects the states on free atoms' orbitals, made orthogonal by Löwdin's method, and our own script averages over energy, so counts and shares are approximate.", "A shell's centre is the mean energy of the middle 80% of its filled states, over all its element's atoms, and its marks are the means around their 10% and 90% points. Its count includes its share of the bonds, so a formally empty shell has one too.", "What a shell has below the lowest energy that is counted, as in the 2s bands of N, O and F, is left out, so its count can be short.", "Energies are from the valence-band top, and states are counted down to −12 eV, or −17 for Cs 5p and Rb 4p. A shell may have gaps between its marks, so its centre is a mean and needn't be a level. Weight in a distant band can pull a mark far out, and the centre too.", "The U lowers the filled states of the shell that it acts on and raises the empty ones, so these figures depend on its size.", "The shares of the highest filled and the lowest empty state are means over any states that are degenerate with them. Those within 0.3 eV can differ, since a flatter band nearby can outweigh that state.", "The rest of the states lies in shells that aren't named, such as most elements' outer s, or in no orbital, as between the atoms. Most metals' empty p shells aren't projected on, so their neighbours' counts and shares take in part of that weight.", "The empty d shell of Cs isn't projected on, so the other atoms' shares take in part of that weight.", "These states are calculated without spin–orbit coupling, which would split Cs 5p and Rb 4p.", "The remaining notes are on the crystal's structure and ground state.", "The crystal's structure is within 0.1 Å of space group C2/m.", "In our tests on five chlorides and bromides, the gap in r²SCAN with a U was up to 1.5 eV too narrow. We have tested no fluoride, whose gap may be several eV too narrow.", "r²SCAN+U can choose the wrong magnetic order, or give one to a crystal that really has none.", "With a U, an order of the d orbitals can distort a crystal far more than it really does."], "caution": "The crystal's structure or ground state is in some doubt; see the notes after the results.", "values": {"filled_shells": {"Cs 5p": {"electrons_per_atom": 5.9, "centre_eV": -6.98, "lower_mark_eV": -7.5, "upper_mark_eV": -4.5}, "Rb 4p": {"electrons_per_atom": 6.0, "centre_eV": -10.14, "lower_mark_eV": -10.2, "upper_mark_eV": -10.1}, "V 3d": {"electrons_per_atom": 2.9, "centre_eV": -2.47, "lower_mark_eV": -6.3, "upper_mark_eV": -0.1}, "F 2p": {"electrons_per_atom": 5.7, "centre_eV": -4.75, "lower_mark_eV": -6.4, "upper_mark_eV": -3.6}}, "shares_within_0.3_eV_of_the_valence_band_top_percent": {"V 3d": 78, "F 2p": 20, "the rest": 2}, "shares_within_0.3_eV_of_the_conduction_band_bottom_percent": {"V 3d": 86, "F 2p": 12, "the rest": 2}, "shares_of_the_highest_filled_state_percent": {"V 3d": 77, "F 2p": 22, "the rest": 2}, "shares_of_the_lowest_empty_state_percent": {"V 3d": 86, "F 2p": 12, "the rest": 2}, "other_spins_edge_below_the_valence_band_top_eV": 3.06, "other_spins_edge_above_the_conduction_band_bottom_eV": 1.23, "top_and_bottom_have_opposite_spins": false}, "structure": {"cell": {"a": 7.417, "b": 7.492, "c": 7.499, "alpha": 60.11, "beta": 63.69, "gamma": 63.88}, "sites": [["Cs", "1a", 0, 0, 0], ["Rb", "2i", 0.1279, 0.6564, 0.6512], ["V", "1d", 0.5, 0, 0], ["V", "1e", 0.5, 0.5, 0], ["V", "1f", 0.5, 0, 0.5], ["F", "2i", 0.2109, 0.0588, 0.5475], ["F", "2i", 0.2116, 0.5473, 0.0566], ["F", "2i", 0.2211, 0.1212, 0.1281], ["F", "2i", 0.432, 0.1035, 0.7338], ["F", "2i", 0.432, 0.7235, 0.1023], ["F", "2i", 0.4942, 0.2929, 0.3028]], "relaxed_in": "r²SCAN+U (U = 1 eV on V)", "starting_structure": "a calculated one from the Alexandria database"}, "ground_state": {"method": "r²SCAN+U", "program": "our DFT code", "energy_above_hull_meV_per_atom": 26, "magnetic_order": "ferromagnetic", "kind_of_order_is_decided_in_this_method": false}, "notes_on_the_results": {"notes": ["The highest energy at which Cs 5p holds most of the states is −7.12 eV, with no empty range between that and the next filled states. The highest energy at which Rb 4p holds most of the states is −10.02 eV, and the next band begins 2.40 eV above that.", "The remaining notes are on the crystal's structure and ground state.", "The crystal's relaxation moved far from the starting structure.", "The crystal's relaxation began in space group R-3m with 18 atoms in the primitive cell, and didn't keep that symmetry.", "The magnetic order is undecided, since an order that lay near or below parallel spins in rougher runs has no final run on this structure.", "The electrons with a U may settle in several states, and this is the lowest that a search found in this cell."]}, "run_times": {"this_property": ["Our DFT code, r²SCAN+U single point with density of states (18 atoms, 4×4×4 k-mesh, 9×9×9 k-mesh for the density of states, spin-polarised): 3.2 min on 16 vCPUs (Intel Xeon)."]}}